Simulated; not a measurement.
{"formula": "Na2SrUTe4", "space_group": "I-4m2", "property": "Bader charges", "method": {"name": "r²SCAN+rVV10, with Bader's analysis of the density", "program": "our DFT code", "known_error": "In our tests on over 100 crystals, our DFT code's and VASP's mean charges of an element differed by 0.01 e in the median, and by about 0.3 e at most, in perchlorates, where our DFT code's match a calculation with all the electrons."}, "notes": ["A Bader charge is not an oxidation state: in a salt it's usually smaller, and in an alloy it also counts how the atoms share the space.", "Our own script averages the atoms' charges, and gives any maximum of the density on a bond between two like atoms of a non-metal or metalloid to those atoms.", "The values leave out spin–orbit coupling.", "The remaining notes are on the crystal's structure and ground state.", "A partly filled 5f shell has several states in r²SCAN, and a calculation can end in one that is up to 0.1 eV per atom above the lowest, with another gap and another ranking of the magnetic orders.", "The ground state's moments on uranium are the spins alone, without the orbital moments that spin–orbit coupling brings. The real moments on uranium, and their order, may be quite different, or they may vanish.", "With moments on an open 5f shell, the gap in r²SCAN+rVV10 was typically one to two thirds of HSE06's in our tests, both without spin–orbit coupling, which may narrow them.", "With spin–orbit coupling a gap in r²SCAN+rVV10 is usually too narrow, so it needn't be nearer the real one than the gap without.", "r²SCAN+rVV10 can choose the wrong magnetic order, or give one to a crystal that really has none."], "caution": "The crystal's structure or ground state is in some doubt; see the notes after the results.", "structure": {"cell": {"a": 6.374, "c": 13.067}, "sites": [["Na", "2a", 0, 0, 0], ["Na", "2c", 0, 0.5, 0.25], ["Sr", "2b", 0, 0, 0.5], ["U", "2d", 0, 0.5, 0.75], ["Te", "4e", 0, 0, 0.2484], ["Te", "4f", 0, 0.5, 0.5208]], "relaxed_in": "r²SCAN+rVV10", "starting_structure": "a calculated one from the Alexandria database"}, "values": {"mean_charges_e": {"Na": 0.85, "Sr": 1.45, "U": 1.83, "Te": -1.25}, "mean_basin_volumes_Å3": {"Na": 10.3, "Sr": 19.5, "U": 23.7, "Te": 50.4}}, "ground_state": {"method": "r²SCAN+rVV10", "program": "our DFT code", "energy_above_hull_meV_per_atom": 48, "magnetic_order": "antiferromagnetic"}, "notes_on_the_results": {"notes": ["The remaining notes are on the crystal's structure and ground state.", "In its magnetic order, a distortion strains the crystal by up to 0.2%, which is averaged out in the structure that is given."]}, "run_times": {"this_property": ["Our DFT code, r²SCAN+rVV10 single point with Bader charges (16 atoms, 81 k-points, spin-polarised): 7.3 min on 16 vCPUs (AMD EPYC)."]}}